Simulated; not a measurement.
{"fragment": "N(CH3)2", "formula": "C2H6N", "face": "Mo(111)", "about": "Part of a network of reactions for the thermal atomic layer deposition of Mo on itself. The slab was cut from the crystal at rev-vdW-DF2's lattice (a = 3.149 Å), and is 9.7 Å thick, with its lowest 50% of atoms held. In rev-vdW-DF2 its surface energy is 8% above that of the lowest face that was tried, (110). In rev-vdW-DF2's tests of this slab with Cl, CO and an adatom, a finer k-mesh than the energies' moved an energy of adsorption by up to 0.03 eV (1.5%), a wider cell (where the site was the same) by 0.010 eV (0.6%), and more held layers by 0.06 eV (3.7%), where the percentages are of those energies' mean size.", "method": "Plane-wave PAW DFT. rev-vdW-DF2 made the structures and vibrations, from starts that learned potentials proposed, and r²SCAN+rVV10, optB88-vdW and RPBE are single points on those structures. optB88-vdW is close kin to rev-vdW-DF2, so their agreement shows little, and RPBE has no dispersion, so it binds large fragments too weakly. A star marks what is adsorbed. Each fragment is alone in its cell on a clean face, where a film that grows is crowded and rough. Energies are electronic, with no zero-point energy unless they say so. The slab is Mo84, with its lowest 42 atoms held, in a cell of 1.20 nm² by 27.5 Å, with a dipole correction. Its k-mesh is 2×2 shifted for structures and 3×3 shifted for energies, which are extrapolated from a Gaussian smearing of 0.2 eV. Each energy had a search for lower electronic states. rev-vdW-DF2's also tested for a magnet, and the other methods have spin only where it found one. Free molecules and solids were relaxed in rev-vdW-DF2 too, in cells and meshes of their own, and each method has one cutoff for them and the slab. Atoms count as bonded within 1.22 times the sum of their covalent radii plus 0.1 Å, and hollows of different stacking aren't told apart. Wavenumbers are with the slab held still, so by the reduced mass the stretch of a bond to one of its atoms is too low, by up to about half where that atom is much the lighter.", "search": "The learned potential PET-MAD relaxed 112 starts, which were made by docking it at random sites. It then tried 64 changes to the lowest. Another learned potential relaxed 144 more starts. DFT relaxed 3 of the proposed structures.", "known_errors": ["Against 9 binding energies of H, O and small molecules on Ru, Rh and Ir, derived from measurements, the mean absolute error was 0.33 eV (29% of the mean size) in rev-vdW-DF2, 0.49 (43%) in r²SCAN+rVV10, 0.33 (29%) in optB88-vdW and 0.29 (25%) in RPBE. In rev-vdW-DF2, all of them were too strong. RPBE's error is mostly that of NH₃ and two alkanes, which it binds too weakly or not at all. In rev-vdW-DF2, 7 differences between them of over 0.2 eV (0.61 on average) were 25% off, and 100% had the right sign. So rev-vdW-DF2 missed our pass mark (0.2 eV and 25%, with differences under 50% off and 85% right in sign). Trends between faces are barely tested. No measured case had a halogen, a precursor or a large ligand, or was on Mo or a compound.", "A random 75 early fragments were searched again, about three times as hard and from another seed. In rev-vdW-DF2 that found a state over 0.1 eV lower (3% of a mean formation energy) in 6 of them, by at most 0.8 eV. The larger ones among them had had about 50 to 65 starts on PET-MAD, where later ones have 112."], "first_starts_that_became_something_else_on_PET-MAD": {"CH3NCH* + 2 H*": 6, "CH3NCH2* + H*": 2}, "formation_energy_eV": {"reaction": "2 CH4(g) + NH3(g) → N(CH3)2* + 2.5 H2(g)", "rev-vdW-DF2": 0.52, "r²SCAN+rVV10": 0.58, "optB88-vdW": 0.47, "RPBE": 1.78, "range": "1.31 eV, 156% of their mean size (0.11 eV without RPBE)", "signs": "agree"}, "in_rev-vdW-DF2": {"bonded": "N to 2 Mo", "bonds_to_the_slab_Å": {"N5–Mo(s)": [2.19, 2.2]}, "own_bonds_Å": {"C1–H2": 1.11, "C1–H3": 1.11, "C1–H4": 1.12, "C1–N5": 1.47, "N5–C6": 1.47, "C6–H7": 1.11, "C6–H8": 1.12, "C6–H9": 1.1}, "bader_charge_e": -0.59, "bader_charges_e": {"C1": 0.27, "H2": 0.01, "H3": 0.01, "H4": -0.03, "N5": -1.1, "C6": 0.27, "H7": 0.01, "H8": -0.03, "H9": 0.01}, "work_function_eV": {"clean": 4.27, "with_it": 3.86}, "d_band_centre_of_the_bonded_atoms_when_clean_eV": -0.15, "largest_move_of_a_slab_atom_Å": 0.1, "wavenumbers_cm-1": "85 97 99 199 212 245 256 386 476 903 1005 1053 1099 1101 1181 1352 1376 1416 1422 1430 1436 2785 2787 2867 2881 2899 2917", "poses_and_their_eV_above_it_on_the_structures_mesh": [["N to 2 Mo", 0.0], ["N to 1 Mo", 0.41]], "structure_Å": "C1 0.00 0.00 2.19; H2 -0.54 0.14 3.14; H3 -0.07 0.95 1.62; H4 1.06 -0.20 2.46; N5 -0.56 -1.11 1.40; C6 -0.48 -2.33 2.21; H7 -1.02 -2.22 3.17; H8 0.58 -2.56 2.48; H9 -0.93 -3.18 1.67; Mo(s) 0.20 -1.27 -0.65; Mo(s) -2.30 -0.78 0.09"}, "run_times": ["a search for a fragment's poses with the learned potential PET-MAD (93 atoms): 336 s on 16 vCPUs (Intel Xeon).", "relaxations with a learned potential, and not DFT (93 atoms): 25 s on one shared H100.", "rev-vdW-DF2 relaxation of a slab, 4 runs (84 to 93 atoms): 71 to 1,090 s each on 16 vCPUs (AMD EPYC, Intel Xeon).", "rev-vdW-DF2 single point on a slab, with a search for lower electronic states, 3 runs (84 to 93 atoms): 73 to 1,024 s each on 16 vCPUs (AMD EPYC, Intel Xeon).", "r²SCAN+rVV10 single point on a slab, with a search for lower electronic states, 2 runs (84 to 93 atoms): 220 to 347 s each on 16 vCPUs (AMD EPYC).", "optB88-vdW single point on a slab, with a search for lower electronic states, 2 runs (84 to 93 atoms): 70 to 89 s each on 16 vCPUs (AMD EPYC).", "RPBE single point on a slab, with a search for lower electronic states, 2 runs (84 to 93 atoms): 80 to 82 s each on 16 vCPUs (AMD EPYC).", "rev-vdW-DF2 force constants of an adsorbate by finite differences in the DFT code, 2 runs (93 atoms): 844 to 1,106 s each on 16 vCPUs (AMD EPYC, Intel Xeon)."]}